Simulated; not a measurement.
{"film": "amorphous SiOₓ with x = 1.75", "guest": "Re", "charge": "0", "method": "Plane-wave PAW DFT in our DFT code, at Γ, in fixed periodic cells with one added atom of the guest. Many starts were proposed by a learned potential, and r²SCAN found every structure here, with a cutoff of 330 eV, coarse grids and a held total spin. Energies are single points at those structures, with a free spin and the program's search for lower electronic states, in r²SCAN, r²SCAN+rVV10 and PBEsol at 570 eV, and in HSE06 and DD-PBE0 at 510 eV. (The cutoffs are smooth, and the program's warnings quote their upper ends, 10% higher.) Another method may prefer another site, spin or path than r²SCAN's. DD-PBE0 is PBE0 with 1/ε∞ of exact exchange, here 0.43. A full shell with a wide gap was tested for a magnetic state only in r²SCAN. There is no spin–orbit coupling, and no thermal or zero-point term. A cell's highest filled and lowest empty Kohn–Sham levels are given where they lie at the guest, shifted for its images, which can put them outside the gap.", "cells": "The film is modelled by 5 periodic cells, with no surface, which were chosen from 12 for a low energy and a wide gap. Each was built from chosen groups, with no dangling bond, by Wooten, Winer and Weaire's bond switching on our own rough springs, at a chosen 2.2 g/cm³, so its chemistry is assumed, and a deposited film has more defects. The learned potential PET-MAD-S 1.6 then relaxed each, with or without a brief anneal, and kept whichever of 30 or more local disturbances lowered it, and r²SCAN+rVV10 relaxed it to zero stress. This record uses 2 of them.", "check_against_measurements": "This film and charge haven't been checked. In the method's main check, which it missed, singly charged ions' barriers in SiO₂ and As₂Se₃ were about a quarter too low. Six looser comparisons were from 56% too low to 31% too high, and four disputed or doubtful measurements were missed by factors of 2 to 9.", "known_errors": "Cells' barriers scatter by a median 21% of their mean. A missed chain leaves a barrier too high, and a missed site too low. Searched twice as hard from another seed, 11 barriers under 2.8 eV moved by a mean of 7% (37% at worst). Higher ones are usually too high: 11 moved by a mean of 12% (39% at worst), mostly downwards. The RPA, at r²SCAN's structures, differed from 113 full shells' barriers by a mean of 4%, and VASP's r²SCAN from 14 barriers by 1%. In cells four times as large, 9 barriers at charge +1 moved by a mean of 1.4%, and 3 other saddles weren't found again. Real films have rarer and deeper traps, and other defects, than a few small cells do.", "film_alone": {"atoms_in_a_cell": {"Si": 40, "O": 70}, "density_g_per_cm3": 2.28, "r²SCAN_permittivity_at_Γ_as_a_median_of_three_cells": {"static": 4.16, "optical": 2.35}, "gap_at_Γ_eV": {"r²SCAN": 4.88, "r²SCAN+rVV10": 4.83, "PBEsol": 4.38, "HSE06": 5.78, "DD-PBE0": 8.06}}, "definitions": "A cell's barrier is the highest top on the lowest chain of hops found that takes the guest from its lowest site to a site at least 10 Å away, and counts from the lowest site. The search, in r²SCAN, pulled the guest from the low sites in many directions, ran elastic bands between some of them, converged the saddles that mattered, and relaxed to both sides of each. The other methods were run only at the first site and r²SCAN's one or two highest tops, so they can miss their own highest. It's that atom's own barrier, with no field and no other defect. The charge is the whole cell's, and the barrier has no correction for its images. The film's strain energy is that of its atoms as they stand, with the guest taken away, over the untouched film. Its lasting change compares the last site with the first, each emptied and relaxed. Two of the film's atoms count as bonded up to 0.33 Å over their covalent radii's sum, unless both are Si, Ge, B or P and they share two or more N, O or C neighbours. A bond is listed as broken or made only if their distance also changes by over 0.5 Å, and a metal's contacts with metals, Si or Ge aren't listed.", "this_charge's_mean_energy_over_the_stablest_at_mid-gap_eV": {"r²SCAN": 0.0, "HSE06": 0.0}, "methods_spread_percent_of_r²SCAN's": 13, "methods_agree_on_the_cells'_order": true, "rates": {"about": "log₁₀ of the rate a second of such a move, from each method's mean barrier, with an assumed prefactor of 10¹³ a second, no field, and the film and the charge unchanged. An error of 0.2 eV is 1.5 powers of ten at 400 °C.", "100 °C": {"r²SCAN": -26.4, "r²SCAN+rVV10": -26.3, "PBEsol": -26.6, "HSE06": -27.2, "DD-PBE0": -31.3, "r²SCAN's_slowest_and_fastest_cells": [-29.0, -23.8]}, "400 °C": {"r²SCAN": -8.9, "r²SCAN+rVV10": -8.8, "PBEsol": -8.9, "HSE06": -9.3, "DD-PBE0": -11.6, "r²SCAN's_slowest_and_fastest_cells": [-10.3, -7.4]}}, "by_cell": {"cell 1": {"search": "18 paths that a learned potential proposed, 653 pulls (117 of them drawing together atoms of the film that had lost a bond) and 30 bands met 350 sites and 64 converged saddles, in 28,854 force calls, of which the last 7,295 gained little or nothing. It had gone on from a lower site that was found after it first ended.", "r²SCAN": {"first_site": {"film's_bonds_changed": {"broken": {"Si–O": 3, "Si–Si": 2}, "made": {"Si–O": 2}}, "neighbours_Å": "O 1.94, Si 2.30, Si 2.40, Si 2.50, Si 2.51", "cell's_moment_μB": 1.0, "guest's_Hirshfeld_moment_μB": 0.88, "highest_filled_level": {"over_the_film's_valence_edge_eV": 0.89, "share_on_the_guest": 0.5}, "lowest_empty_level": {"over_the_film's_valence_edge_eV": 1.77, "share_on_the_guest": 0.69}, "film's_strain_energy_eV": 9.02, "atoms_within_3.6_Å_of_the_guest_xyz": "O -0.43 -1.59 -1.02; Si 0.89 1.97 0.79; Si 0.10 -1.05 2.15; Si -1.71 1.65 0.77; Si 2.40 -0.19 -0.71; O -2.76 0.93 -0.27; Si -1.57 -1.43 -2.16; O 2.29 0.22 -2.29; O -1.39 -1.07 2.79; O 0.46 -2.64 1.93; O 2.77 -1.75 -0.42; O 1.17 -0.52 3.27; O 2.29 2.65 0.29; O -0.92 -0.57 -3.38; O -2.18 1.62 2.34"}, "highest_top": {"distance_from_the_lowest_site_Å": 7.3, "film's_bonds_changed_since_then": {"broken": {"Si–O": 4}, "made": {"Si–Si": 3, "Si–O": 3}}, "neighbours_Å": "O 1.81, O 1.89, Si 2.45, Si 2.49", "cell's_moment_μB": 1.0, "guest's_Hirshfeld_moment_μB": 0.5, "highest_filled_level": {"over_the_film's_valence_edge_eV": 1.04, "share_on_the_guest": 0.36}, "lowest_empty_level": {"over_the_film's_valence_edge_eV": 2.28, "share_on_the_guest": 0.48}, "film's_strain_energy_eV": 10.56, "atoms_within_3.6_Å_of_the_guest_xyz": "O -1.65 0.59 0.46; O 1.49 0.26 -1.12; Si 1.14 -2.17 -0.03; Si -0.53 -1.65 1.79; Si -1.06 1.88 1.56; O 0.45 -2.92 1.29; Si 1.71 0.81 -2.63; O 0.38 2.58 1.97; O 2.71 -1.86 0.34; O 0.50 1.85 -2.92"}, "hops": [{"top_eV": 2.67, "neighbours_at_the_top_Å": "O 1.92, Si 2.18, Si 2.35, Si 2.37", "next_site_eV": 1.32, "neighbours_there_Å": "O 1.88, Si 2.15, Si 2.37, Si 2.38", "guest_moves_Å": 1.3, "film's_largest_move_Å": 2.4}, {"top_eV": 2.49, "top_is": "the highest point of a pull or a band, as no saddle converged", "neighbours_at_the_top_Å": "O 1.96, O 2.23, Si 2.26, Si 2.47", "next_site_eV": 1.46, "neighbours_there_Å": "O 2.13, O 2.18, Si 2.33, Si 2.35", "guest_moves_Å": 1.9, "film's_largest_move_Å": 1.7, "lesser_sites_passed": 1}, {"top_eV": 2.24, "neighbours_at_the_top_Å": "O 2.18, Si 2.32, Si 2.37, Si 2.43", "next_site_eV": 0.99, "neighbours_there_Å": "O 1.89, Si 2.35, Si 2.39, O 2.42, Si 2.46", "guest_moves_Å": 2.9, "film's_largest_move_Å": 1.6, "lesser_sites_passed": 3}, {"top_eV": 3.11, "neighbours_at_the_top_Å": "O 1.83, O 2.16, Si 2.19, Si 2.87", "next_site_eV": 1.84, "neighbours_there_Å": "O 1.91, Si 2.15, Si 2.34, O 2.47", "guest_moves_Å": 6.3, "film's_largest_move_Å": 1.7, "lesser_sites_passed": 7}, {"top_eV": 3.11, "neighbours_at_the_top_Å": "O 1.81, O 1.89, Si 2.45, Si 2.49", "next_site_eV": 0.86, "neighbours_there_Å": "O 1.91, Si 2.17, O 2.27, Si 2.38", "guest_moves_Å": 2.6, "film's_largest_move_Å": 3.2, "lesser_sites_passed": 5}, {"top_eV": 2.45, "top_is": "the highest point of a pull or a band, as no saddle converged", "neighbours_at_the_top_Å": "O 1.91, Si 2.27, O 2.31, Si 2.36", "next_site_eV": 1.56, "neighbours_there_Å": "Si 2.16, O 2.25, Si 2.29, Si 2.36, O 2.49", "guest_moves_Å": 2.8, "film's_largest_move_Å": 1.6, "lesser_sites_passed": 4}], "film's_bonds_changed_at_the_end": {"broken": {"Si–Si": 1, "Si–O": 3}, "made": {"Si–O": 4, "Si–Si": 2}}, "lasting_change_in_the_film_eV": -3.08}}, "cell 2": {"search": "12 paths that a learned potential proposed, 546 pulls (167 of them drawing together atoms of the film that had lost a bond) and 13 bands met 160 sites and 46 converged saddles, in 17,130 force calls, of which the last 7,245 gained little or nothing.", "r²SCAN": {"lowest_site": {"film's_bonds_changed": "none", "neighbours_Å": "Si 2.18, Si 2.27, Si 2.28, O 2.45, O 2.51", "cell's_moment_μB": 1.0, "guest's_Hirshfeld_moment_μB": 0.88, "highest_filled_level": {"over_the_film's_valence_edge_eV": 1.51, "share_on_the_guest": 0.66}, "lowest_empty_level": {"over_the_film's_valence_edge_eV": 3.48, "share_on_the_guest": 0.72}, "film's_strain_energy_eV": 2.88, "atoms_within_3.6_Å_of_the_guest_xyz": "Si -0.62 -0.34 -2.06; Si -2.09 -0.88 0.19; Si 1.28 1.52 -1.12; O -1.17 -1.71 1.32; O 0.29 1.71 1.81; O 2.29 1.23 0.23; Si 1.94 1.77 1.73; O -1.70 0.67 -2.81; Si -0.92 2.83 1.76; O 2.10 1.21 -2.49; O -3.30 -0.24 1.08; O -0.25 -1.44 -3.19; O -2.84 -1.89 -0.85; O 1.06 3.14 -1.20"}, "highest_top": {"distance_from_the_lowest_site_Å": 3.4, "film's_bonds_changed_since_then": {"broken": {"Si–Si": 1, "Si–O": 1}, "made": {"Si–Si": 1}}, "neighbours_Å": "O 1.88, O 2.21, Si 2.29, Si 2.34, Si 2.50, Si 2.86", "cell's_moment_μB": 1.0, "guest's_Hirshfeld_moment_μB": 0.77, "highest_filled_level": {"over_the_film's_valence_edge_eV": 1.48, "share_on_the_guest": 0.5}, "lowest_empty_level": {"over_the_film's_valence_edge_eV": 2.74, "share_on_the_guest": 0.49}, "film's_strain_energy_eV": 8.56, "atoms_within_3.6_Å_of_the_guest_xyz": "O 0.34 1.85 0.02; O -2.06 -0.80 -0.05; Si 1.98 -0.41 1.07; Si -1.41 -0.81 -1.69; Si 1.61 -1.57 -1.09; Si 0.01 -0.52 2.81; O -1.17 -1.60 2.39; Si -0.77 3.00 0.24; O 2.79 -1.52 0.11; O -1.60 0.42 -2.72; Si -2.47 -1.40 1.44; O -1.80 2.68 1.46; O 1.12 -3.14 -1.33"}, "hops": [{"top_eV": 2.7, "neighbours_at_the_top_Å": "Si 2.13, Si 2.27, O 2.31, Si 2.34, O 2.45, O 2.49", "next_site_eV": 0.48, "neighbours_there_Å": "O 1.84, Si 2.18, Si 2.38, Si 2.38", "guest_moves_Å": 1.8, "film's_largest_move_Å": 1.6, "lesser_sites_passed": 1}, {"top_eV": 2.72, "neighbours_at_the_top_Å": "O 1.88, O 2.21, Si 2.29, Si 2.34, Si 2.50, Si 2.86", "next_site_eV": 1.23, "neighbours_there_Å": "O 1.96, O 2.04, Si 2.27, Si 2.39, Si 2.55, O 2.64", "guest_moves_Å": 2.8, "film's_largest_move_Å": 1.3, "lesser_sites_passed": 4}, {"top_eV": 2.69, "neighbours_at_the_top_Å": "O 1.93, Si 2.20, Si 2.32", "next_site_eV": 1.72, "neighbours_there_Å": "O 2.13, Si 2.28, Si 2.30, O 2.35, O 2.69", "guest_moves_Å": 2.5, "film's_largest_move_Å": 1.2, "lesser_sites_passed": 3}, {"top_eV": 2.36, "neighbours_at_the_top_Å": "O 1.88, O 2.23, Si 2.27", "next_site_eV": 1.12, "neighbours_there_Å": "O 1.89, Si 2.16, O 2.34, Si 2.38", "guest_moves_Å": 2.5, "film's_largest_move_Å": 1.4, "lesser_sites_passed": 2}, {"top_eV": 2.5, "neighbours_at_the_top_Å": "O 2.08, Si 2.17, Si 2.34, O 2.37", "next_site_eV": 1.88, "neighbours_there_Å": "O 2.19, O 2.20, Si 2.27, Si 2.35", "guest_moves_Å": 0.7, "film's_largest_move_Å": 1.4}, {"top_eV": 2.53, "neighbours_at_the_top_Å": "O 1.88, O 2.16, Si 2.31, Si 2.46, Si 3.13", "next_site_eV": 1.7, "neighbours_there_Å": "O 1.86, O 2.10, Si 2.33", "guest_moves_Å": 2.2, "film's_largest_move_Å": 1.0, "lesser_sites_passed": 3}], "film's_bonds_changed_at_the_end": {"broken": {"Si–O": 1}}, "lasting_change_in_the_film_eV": 0.0}}}, "doubts": ["Some of these results are doubtful; see the notes after them."], "notes_on_the_results": {"doubts": ["In cell 2 the guest leaves the film damaged, so a lower way probably exists, which may be a collective one."]}, "run_times": ["further relaxations at one charge, in r²SCAN at the searches' cutoff, in our DFT code (111 atoms): 203 s on one H200.", "a stretch of the search for hops, in r²SCAN at the searches' cutoff, in our DFT code, 2 runs (111 atoms): 1,371 to 4,037 s each on one H200.", "searches for saddles and their ends with a learned potential, and not DFT, 6 runs (111 atoms): 307 to 637 s each on one shared H100.", "saddles from proposed paths, in r²SCAN at the searches' cutoff, in our DFT code (111 atoms): 872 s on one H200.", "bands that could complete a lower chain, in r²SCAN at the searches' cutoff, in our DFT code (111 atoms): 88 s on one H100.", "relaxations of the film with the guest taken out, in r²SCAN at the searches' cutoff, in our DFT code, 3 runs (110 atoms): 138 to 329 s each on 4 vCPUs (AMD EPYC 9755).", "single points in r²SCAN, with the search for lower states, in our DFT code, 9 runs (110 to 111 atoms): 45 to 1,359 s each on 8 vCPUs (AMD EPYC 9755).", "a stretch of the search for hops, in r²SCAN at the searches' cutoff, in our DFT code, 4 runs (111 atoms): 1,005 to 3,398 s each on one H100.", "saddles from proposed paths, in r²SCAN at the searches' cutoff, in our DFT code, 2 runs (111 atoms): 240 to 841 s each on one H100.", "single points in r²SCAN, then r²SCAN+rVV10, then PBEsol, with the search for lower states, in our DFT code, 6 runs (111 atoms): 207 to 627 s each on 8 vCPUs (AMD EPYC 9755).", "single points in HSE06, then DD-PBE0, with the search for lower states, in our DFT code, 6 runs (111 atoms): 29 to 63 s each on one H100.", "further relaxations at one charge, in r²SCAN at the searches' cutoff, in our DFT code (111 atoms): 181 s on one H100."]}